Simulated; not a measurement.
{"formula": "Ca(SCN)2·2H2O", "space_group": "Pnma", "property": "Seebeck coefficient against doping and temperature", "of": {"carriers": "electrons"}, "method": {"name": "Boltzmann equation at a constant relaxation time, on HSE06's bands with spin–orbit coupling, as our own script fitted them to its levels and r²SCAN's", "program": "The DFT code and BoltzTraP2 26.3.1", "known_error": "In our only tests with gaps over 1 eV in r²SCAN, on three oxides and TiCoSb, whose gaps reach 2.2 eV, it fell short of all 14 measured coefficients, typically by a third."}, "notes": ["BoltzTraP2 interpolated the bands from 128 k-points that symmetry leaves distinct, and misses further points near the edges by about 2 meV.", "Each mass is that of one parabolic band with as many electrons and the same conductivity or Seebeck coefficient.", "The values without an axis are for grains of all orientations side by side.", "While one sign of carrier conducts, the coefficient depends on how the relaxation time changes with energy, and not on its length. The second set of values has scattering in proportion to the density of states, which in doped crystals missed measurements by more, nearly always falling short, and sometimes had the wrong sign.", "Doping only moves the Fermi level in the static crystal's bands, which is crude at 10²¹ per cm³. Phonon drag and polarons are left out, and whether the crystal can be so doped or so heated isn't calculated.", "The remaining notes are on the crystal's structure and ground state.", "The gap in r²SCAN+rVV10 is typically 20 to 30% too narrow, by our tests."], "caution": "Some of these results are doubtful; see the notes after them.", "structure": {"cell": {"a": 12.594, "b": 7.725, "c": 7.245}, "sites": [["Ca", "4c", 0.0456, 0.25, 0.0387], ["C", "4c", 0.1135, 0.25, 0.5727], ["C", "4c", 0.3679, 0.25, 0.0826], ["O", "8d", 0.103, 0.5523, 0.0662], ["N", "4c", 0.0644, 0.25, 0.7101], ["N", "4c", 0.4268, 0.25, 0.2074], ["H", "8d", 0.124, 0.5836, 0.1921], ["H", "8d", 0.1664, 0.5793, -0.0069], ["S", "4c", 0.1872, 0.25, 0.3868], ["S", "4c", 0.2823, 0.25, 0.9128]], "relaxed_in": "r²SCAN+rVV10", "starting_structure": "a measured one from the Crystallography Open Database"}, "values": {"net_doping_per_cm3": [1e+18, 1e+19, 1e+20, 1e+21], "seebeck_coefficient_microvolt_per_K": {"300 K": [-688, -490, -294, -116], "600 K": [-763, -564, -367, -174], "900 K": [-801, -602, -404, -208]}, "seebeck_coefficient_with_scattering_by_density_of_states_microvolt_per_K": {"300 K": [-632, -434, -241, -81], "600 K": [-720, -522, -325, -139], "900 K": [-766, -568, -370, -177]}, "seebeck_coefficient_by_axis_microvolt_per_K": {"a": {"300 K": [-690, -492, -297, -136], "600 K": [-785, -587, -389, -199], "900 K": [-821, -622, -424, -227]}, "b": {"300 K": [-680, -482, -287, -113], "600 K": [-753, -555, -357, -162], "900 K": [-786, -588, -389, -192]}, "c": {"300 K": [-704, -505, -307, -110], "600 K": [-768, -569, -371, -177], "900 K": [-812, -614, -416, -222]}}, "conductivity_over_relaxation_time_1e18_per_ohm_m_s": {"300 K": [0.011, 0.11, 1.1, 10], "600 K": [0.0091, 0.091, 0.9, 8.3], "900 K": [0.0076, 0.076, 0.75, 7.0]}, "conductivity_over_relaxation_time_by_axis_1e18_per_ohm_m_s": {"a": {"300 K": [0.0052, 0.052, 0.52, 4.8], "600 K": [0.0049, 0.049, 0.49, 4.8], "900 K": [0.0045, 0.045, 0.45, 4.4]}, "b": {"300 K": [0.019, 0.19, 1.9, 16], "600 K": [0.015, 0.15, 1.5, 13], "900 K": [0.012, 0.12, 1.1, 10]}, "c": {"300 K": [0.0088, 0.088, 0.89, 8.8], "600 K": [0.0077, 0.077, 0.77, 7.1], "900 K": [0.0067, 0.067, 0.66, 6.3]}}, "fermi_level_above_the_conduction_band_bottom_eV": {"300 K": [-0.14, -0.08, -0.02, 0.07], "600 K": [-0.34, -0.23, -0.1, 0.04], "900 K": [-0.56, -0.39, -0.21, -0.01]}, "conductivity_mass_in_electron_masses": {"300 K": [2.6, 2.6, 2.6, 2.8], "600 K": [3.1, 3.1, 3.1, 3.4], "900 K": [3.7, 3.7, 3.8, 4.0]}, "seebeck_mass_in_electron_masses": {"300 K": [4.5, 4.5, 4.5, 4.3], "600 K": [4.0, 4.0, 4.0, 3.8], "900 K": [3.6, 3.6, 3.6, 3.4]}, "highest_power_factor_over_relaxation_time_1e10_W_per_m_K2_s": {"300 K": 14, "600 K": 25, "900 K": 30}, "doping_at_that_power_factor_per_cm3": {"300 K": 6e+20, "600 K": 1e+21, "900 K": 1e+21}, "seebeck_coefficient_at_that_power_factor_microvolt_per_K": {"300 K": -157, "600 K": -177, "900 K": -208}, "gap_of_these_bands_eV": 5.2}, "ground_state": {"method": "r²SCAN+rVV10", "program": "dft", "energy_above_hull_meV_per_atom": 145, "magnetic_order": "none"}, "notes_on_the_results": {"notes": ["The bands are r²SCAN's, corrected by a fit to HSE06's own levels at 47 k-points. Near the edges the fit misses a point that is left out of it by about 12 meV, on average.", "The bands have a gap of 5.20 eV, against a gap of 4.36 eV in r²SCAN with spin–orbit coupling.", "Within 0.3 eV of their bottom, the conduction bands have minima at Γ (one valley), at the zone-boundary point k = (0.5, 0, 0) (one valley, 0.02 eV higher), at a point near k = (0, 0, 0.27) (2 valleys, 0.03 eV higher), at a point near k = (0.08, 0, 0.17) (2 valleys, 0.06 eV higher) and further off at other points. Here k is in the reciprocal axes of the conventional cell. Near the conduction band's bottom the fit misses one of HSE06's own levels by 58 meV, so a valley there may be only the fit's, and the electrons' masses and coefficients may be well off. Valleys with a barrier of under 15 meV between them count as one.", "The highest power factor is sought among the dopings of 10¹⁷ to 10²¹ per cm³ that give the coefficient the carriers' own sign, and leave the Fermi level within 0.5 eV of the gap. At 900 K it is still rising at one of those limits."]}, "run_times": {"this_property": ["r²SCAN single point (52 atoms, 18 k-points): 25 s on 4 vCPUs (AMD EPYC).", "r²SCAN single point (52 atoms, 75 k-points): 14 s on 16 vCPUs (AMD EPYC).", "r²SCAN single point with band energies, 2 runs (52 atoms, 18 k-points): 12 s (bands at 4 k-points) and 25 s (bands at 36 k-points) on 16 vCPUs (AMD EPYC).", "r²SCAN+SOC single point with band energies, 6 runs (52 atoms, 18 k-points): from 45 s (bands at 5 k-points) to 2.4 min (bands at 42 k-points) on 16 vCPUs (Intel Xeon), summing to 9.7 min.", "Gaussian-process model of a hybrid's correction to the bands, 4 runs: 2 to 3 s each on 4 vCPUs, summing to 9 s.", "HSE06+SOC single point with band energies, 7 runs (52 atoms, 8 k-points, bands at 6 k-points, light settings): 2.6 to 17 min each on 32 vCPUs (Intel Xeon), summing to 36 min.", "BoltzTraP2, band interpolation and Boltzmann transport (52 atoms, 30 bands, 128 irreducible k-points): 4 s on 4 vCPUs (Intel Xeon).", "BoltzTraP2, band interpolation and search for valleys (52 atoms, 30 bands, 128 irreducible k-points): 2 s on 4 vCPUs (Intel Xeon).", "Together these used 22 vCPU-hours."]}}